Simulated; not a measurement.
{"formula": "Ba2ZnTeO6", "space_group": "R-3m", "property": "Raman spectrum", "method": {"name": "harmonic modes at Γ, from force constants, Born charges and Raman tensors by perturbation theory in r²SCAN, with Placzek's formula for a powder's areas at 532 nm and 300 K, off resonance", "program": "The DFT code, with our own scripts for the modes, their symmetries and their areas", "known_error": "In our tests on 40 insulators, half of 110 measured Raman lines were met within 1.4%, and nine in ten within 7%; none of those crystals had an imaginary mode at Γ."}, "notes": ["Strongest means of largest area. Widths aren't calculated, and a narrow line may stand taller.", "A mode whose frequency is imaginary or zero has no Raman strength.", "Only a few kinds of bond are examined in naming a mode's motion, so it may also stretch others.", "A negative frequency is an imaginary one.", "The values leave out spin–orbit coupling.", "The remaining notes are on the crystal's structure and ground state.", "The gap in r²SCAN is typically 20 to 30% too narrow, by our tests."], "caution": "Some of these results are doubtful; see the notes after them.", "values": {"lines_allowed_by_symmetry": 16, "strongest_line_cm-1": null, "strongest_line_percent_of_area": null, "strongest_line_efficiency_1e-9_per_cm_per_sr": null, "total_efficiency_1e-9_per_cm_per_sr": null, "lines": [{"frequency_cm-1": -36, "symmetry": "Eg", "area_percent_of_strongest": null, "kinetic_energy_and_motion": "O 83%"}, {"frequency_cm-1": 82, "symmetry": "A1g", "area_percent_of_strongest": null, "kinetic_energy_and_motion": "Ba 94%"}, {"frequency_cm-1": 95, "symmetry": "Eg", "area_percent_of_strongest": null, "kinetic_energy_and_motion": "Ba 83%"}, {"frequency_cm-1": 106, "symmetry": "A1g", "area_percent_of_strongest": null, "kinetic_energy_and_motion": "Ba 97%"}, {"frequency_cm-1": 114, "symmetry": "Eg", "area_percent_of_strongest": null, "kinetic_energy_and_motion": "Ba 94%"}, {"frequency_cm-1": 133, "symmetry": "Eg", "area_percent_of_strongest": null, "kinetic_energy_and_motion": "O 93%; stretches Zn–O"}, {"frequency_cm-1": 183, "symmetry": "Eg", "area_percent_of_strongest": null, "kinetic_energy_and_motion": "Zn 89%"}, {"frequency_cm-1": 217, "symmetry": "A1g", "area_percent_of_strongest": null, "kinetic_energy_and_motion": "Zn 90%"}, {"frequency_cm-1": 366, "symmetry": "Eg", "area_percent_of_strongest": null, "kinetic_energy_and_motion": "O 100%"}, {"frequency_cm-1": 379, "symmetry": "A1g", "area_percent_of_strongest": null, "kinetic_energy_and_motion": "O 99%"}, {"frequency_cm-1": 394, "symmetry": "Eg", "area_percent_of_strongest": null, "kinetic_energy_and_motion": "O 100%"}, {"frequency_cm-1": 456, "symmetry": "A1g", "area_percent_of_strongest": null, "kinetic_energy_and_motion": "O 98%; stretches Zn–O"}, {"frequency_cm-1": 566, "symmetry": "Eg", "area_percent_of_strongest": null, "kinetic_energy_and_motion": "O 100%; stretches Te–O"}, {"frequency_cm-1": 603, "symmetry": "Eg", "area_percent_of_strongest": null, "kinetic_energy_and_motion": "O 100%; stretches Te–O and Zn–O"}, {"frequency_cm-1": 690, "symmetry": "A1g", "area_percent_of_strongest": null, "kinetic_energy_and_motion": "O 100%; stretches Te–O"}, {"frequency_cm-1": 743, "symmetry": "A1g", "area_percent_of_strongest": null, "kinetic_energy_and_motion": "O 99%; stretches Te–O and Zn–O"}], "optical_modes_by_where_symmetry_allows_them": {"Raman": "7A1g + 9Eg", "infrared": "8A2u + 10Eu", "neither Raman nor infrared": "2A1u + 2A2g"}, "mean_electronic_permittivity": 3.95}, "structure": {"cell": {"a": 5.835, "c": 28.715}, "sites": [["Ba", "6c", 0, 0, 0.1276], ["Ba", "6c", 0, 0, 0.2812], ["Zn", "6c", 0, 0, 0.4032], ["Te", "3a", 0, 0, 0], ["Te", "3b", 0, 0, 0.5], ["O", "18h", 0.1531, 0.8469, 0.4598], ["O", "18h", 0.1553, 0.8447, 0.0391]], "relaxed_in": "r²SCAN", "starting_structure": "a calculated one from the Materials Cloud three-dimensional crystals database, as copied in the data set Massive Atomic Diversity"}, "ground_state": {"method": "r²SCAN", "program": "dft", "energy_above_hull_meV_per_atom": 0, "magnetic_order": "none"}, "notes_on_the_results": {"notes": ["By the unsettled areas, the line of largest area above 50 cm⁻¹, at 743 cm⁻¹ and of symmetry A1g, has an efficiency of 494 × 10⁻⁹ per cm and steradian, and 65% of the area of all the lines above 50 cm⁻¹. Together, they have 755 × 10⁻⁹ per cm and steradian.", "No strongest line or area counts as a value, since the structure is unstable as calculated.", "In the vibration at 743 cm⁻¹, with the largest move of an atom taken as 0.1 Å, the first-order changes of length include 0.00 to +0.10 Å for Te–O (1.93 Å long) and −0.10 to 0.00 Å for Zn–O (2.01 to 2.24 Å long, and changing most at 2.01).", "For the three strongest lines by the unsettled areas, the sites with at least 15% of the kinetic energy are: O2 (99%) in the A1g line at 743 cm⁻¹; O1 (100%) in the A1g line at 690 cm⁻¹; O1 (89%) in the Eg line at 566 cm⁻¹. An element's sites are numbered in the structure's order.", "With a least direct gap of only 2.82 eV in r²SCAN, the Raman strengths are rough, and in our test a gap of 1.2 eV gave ZnO the wrong strongest line. They grow fast as a gap narrows, so any error in the gap shows in them, and a laser of 2.33 eV that is near the real gap, or above it, gives other strengths, by resonance.", "An imaginary frequency means that in r²SCAN the crystal would distort along that vibration. Moving the atoms along the vibration at 36i cm⁻¹ would lower the space group to C2/m, or further, depending on how its components are combined.", "Its harmonic spectrum, by frozen waves, has a mode of 36i cm⁻¹ at Γ, so the crystal may distort at 0 K, and all of this is for the undistorted structure."]}, "run_times": {"this_property": ["r²SCAN DFPT Γ-point phonons, permittivity and Born charges with their ground state (20 atoms, 64 k-points, further k-points of its own for the field's response): 51 s on 16 vCPUs (AMD EPYC).", "r²SCAN DFPT Raman tensors and χ⁽²⁾ with their ground state (20 atoms, 4×4×4 k-mesh, further k-points of its own for the field's response): 78 s on 16 vCPUs (AMD EPYC).", "Together these used 34 vCPU-minutes."]}}